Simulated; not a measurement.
{"formula": "Mn2(CO3)3", "space_group": "P1", "property": "band gap", "method": {"name": "HSE06, without phonons or spin–orbit coupling", "program": "dft", "known_error": "In our tests on 44 magnetic insulators of 3d metals, HSE06 missed the measured gap, mostly an edge of absorption, by 0.7 eV on average, and was usually too wide."}, "notes": ["The least direct gap is taken within one spin.", "HSE06's band edges were sought on its k-mesh, at points where the ground state's bands lie at or near their edges, and where its own levels pointed to a narrower gap. So a place that symmetry doesn't fix is usually taken from those bands, and is only rough.", "Coordinates of k are in the reciprocal axes of the conventional cell.", "The remaining notes are on the crystal's structure and ground state.", "r²SCAN+U can choose the wrong magnetic order, or give one to a crystal that really has none.", "With a U, an order of the d orbitals can distort a crystal far more than it really does."], "caution": "The crystal's structure or ground state is in some doubt; see the notes after the results.", "structure": {"cell": {"a": 7.534, "b": 7.553, "c": 7.564, "alpha": 107.56, "beta": 105.67, "gamma": 106.67}, "sites": [["Mn", "1a", 0, 0, 0], ["Mn", "1a", 0.0684, 0.396, 0.5444], ["Mn", "1a", 0.5449, 0.3415, 0.163], ["Mn", "1a", 0.6816, 0.8798, 0.4801], ["C", "1a", 0.1334, 0.2578, 0.7953], ["C", "1a", 0.298, 0.4582, 0.3884], ["C", "1a", 0.3885, 0.9768, 0.2215], ["C", "1a", 0.6379, 0.076, 0.8639], ["C", "1a", 0.7498, 0.7156, 0.1154], ["C", "1a", 0.8982, 0.6379, 0.5894], ["O", "1a", 0.0173, 0.6058, 0.7199], ["O", "1a", 0.1676, 0.1951, 0.9367], ["O", "1a", 0.1759, 0.2732, 0.3383], ["O", "1a", 0.209, 0.9147, 0.1002], ["O", "1a", 0.2595, 0.5928, 0.5041], ["O", "1a", 0.2725, 0.3939, 0.7926], ["O", "1a", 0.4396, 0.8521, 0.2831], ["O", "1a", 0.446, 0.5093, 0.3385], ["O", "1a", 0.5116, 0.1347, 0.9195], ["O", "1a", 0.5232, 0.158, 0.2868], ["O", "1a", 0.579, 0.969, 0.6769], ["O", "1a", 0.6395, 0.5311, 0.058], ["O", "1a", 0.8028, 0.8563, 0.2901], ["O", "1a", 0.8116, 0.7626, 0.9878], ["O", "1a", 0.813, 0.1263, 0.9959], ["O", "1a", 0.8307, 0.5146, 0.4055], ["O", "1a", 0.858, 0.7957, 0.6506], ["O", "1a", 0.9553, 0.1873, 0.6486]], "relaxed_in": "r²SCAN+U (U = 1.7 eV on Mn)", "starting_structure": "a calculated one from the Materials Project"}, "values": {"band_gap_eV": 2.34, "gap_type": "indirect", "valence_top_at": "zone-boundary point k = (0.5, −0.5, 0)", "conduction_bottom_at": "zone-boundary point k = (0.5, −0.5, 0.5)", "least_direct_gap_eV": 2.42, "sizes_of_the_largest_moments_within_atomic_spheres_μB": {"Mn": 3.39}}, "ground_state": {"method": "r²SCAN+U", "program": "dft", "energy_above_hull_meV_per_atom": 70, "band_gap_eV": 0.88, "magnetic_order": "ferrimagnetic", "kind_of_order_is_decided_in_this_method": false}, "notes_on_the_results": {"notes": ["Both edges belong to the majority spin.", "The remaining notes are on the crystal's structure and ground state.", "The crystal's relaxation began in space group R3 with 28 atoms in the primitive cell, and didn't keep that symmetry."]}, "run_times": {"this_property": ["HSE06 single point with band energies (28 atoms, 3×3×3 k-mesh, bands at 9 k-points, spin-polarised): 3.9 min on 16 vCPUs (Intel Xeon)."]}}